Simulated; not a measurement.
{"formula": "Na2O", "space_group": "Fm-3m", "property": "relaxed structure and ground state", "method": {"name": "HSEsol", "program": "dft", "in_general": "The crystal is relaxed with density functional theory in a plane-wave PAW code, using HSEsol, a hybrid of PBEsol with a quarter of exact exchange at short range, with spin. DFT starts from a learned potential's guess (PET-MAD or PET-OMat) where that lies near the starting structure, and from the starting structure too where the guess goes far. A few collinear magnetic orders are tried wherever a moment survives, and the relaxation keeps the starting symmetry unless such an order lowers it. All this is at 0 K, for perfectly ordered crystals, without zero-point energy, spin–orbit coupling, a Hubbard U or long-range dispersion forces. Here r²SCAN relaxes each crystal first and searches its magnetic orders. HSEsol then relaxes it again on a coarser k-mesh, and its energy is corrected to the usual mesh by the change that r²SCAN shows between the two. In HSE06, where we tested it, that leaves an error of about 2 meV per atom in an insulator, and up to 20 in a metal. Where both functionals give a crystal no moments and a gap of over 0.15 eV, and r²SCAN shows that the coarser mesh displaces its structure, that is corrected in the same way.", "caveats": ["HSEsol keeps HSE06's screening length, which HSE06's authors chose partly by its agreement with 13 solids' measured band gaps, and this crystal may have been among them."]}, "structure": {"cell": {"a": 5.459}, "sites": [["Na", "8c", 0.25, 0.25, 0.25], ["O", "4a", 0, 0, 0]], "relaxed_in": "HSEsol", "starting_structure": "a measured one from the Crystallography Open Database", "before_relaxation": {"space_group": "Fm-3m", "cell": {"a": 5.55}, "sites": [["Na", "8c", 0.25, 0.25, 0.25], ["O", "4a", 0, 0, 0]]}}, "values": {"volume_Å3_per_atom": 13.56, "density_g_per_cm3": 2.53, "formation_energy_eV_per_atom": -1.235, "band_gap_eV": 3.53, "least_direct_gap_eV": 3.53, "magnetic_order": "none"}, "measured": ["Measured at an unlisted temperature: a = 5.550 Å (Zintl et al., Zeitschrift für Elektrochemie und angewandte physikalische Chemie 40, 588, 1934; COD 1010876). Cells that old were often given in kX units, and so may be 0.2% too short. The relaxed volume is 4.8% smaller."], "notes_on_the_results": {"notes": ["Relaxed Na₂O: space group Fm-3m, 3 atoms in the primitive cell, 13.56 Å³ per atom, 2.53 g/cm³", "Neighbours: Na has 4 O at 2.36 Å [NaO₄ tetrahedron]. O has 8 Na at 2.36 Å [ONa₈ cube]. The shortest Na–Na distance is 2.73 Å.", "Formation energy: −1.235 eV per atom, from bcc Na (space group Im-3m) and O₂ molecules.", "Magnetism: no moments.", "r²SCAN had relaxed the crystal to 13.85 Å³ per atom.", "Band gap (HSEsol): 3.53 eV, direct, at Γ. The valence bands are as high at a point near k = (0.25, 0.25, 0), to within 0.01 eV. On this structure r²SCAN's gap is 2.71 eV, and its least direct gap is 2.72 eV. Here k is in the reciprocal axes of the conventional cell."]}, "run_times": {"this_calculation": ["r²SCAN single point, 4 runs (3 atoms): from 3 s (5×5×5 k-mesh) to 5 s (6×6×6 k-mesh, spin-polarised) on 4 vCPUs, summing to 16 s.", "r²SCAN relaxation (3 atoms, 6×6×6 k-mesh, 4 steps): 4 s on 4 vCPUs (AMD EPYC).", "HSEsol relaxation (3 atoms, 5×5×5 k-mesh, 4 steps): 17 s on 16 vCPUs (Intel Xeon).", "r²SCAN single point with band energies, 2 runs (3 atoms, 6×6×6 k-mesh): 4 s (bands at 69 k-points) and 4 s (bands at 9 k-points) on 4 vCPUs (AMD EPYC).", "HSEsol single point with band energies (3 atoms, 6×6×6 k-mesh, bands at 1 k-point): 3 s on 16 vCPUs (Intel Xeon).", "Together these used 7.2 vCPU-minutes."]}}